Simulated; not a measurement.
{"formula": "TiCr2", "space_group": "Fd-3m", "property": "surface energy and work function", "of": {"face": "(1 1 1)", "terminations": ["Ti, with Cr at 0.49 Å beneath it as cut", "3 Cr, with Ti at 1.48 Å beneath it as cut"]}, "method": {"name": "r²SCAN on a slab", "program": "dft", "known_error": "In our r²SCAN tests, work functions were 0.2 eV too low on average and up to 0.7 (37 faces of 16 crystals), and five elements' mean surface energies within 21% of measurement; compounds' are untested."}, "notes": ["The slab has no spin, so any moment that Cr would take up at the face is left out.", "The surface stress is rough: in our test on one face of a metal, it went from 0.8 to 1.9 N/m with the mesh and the thickness.", "The cut breaks 44.6 Ti–Cr (2.83 Å), 14.9 Cr–Cr (2.41 Å) and 5.0 Ti–Ti (2.95 Å) bonds per nm², for the two new faces together.", "The slab's two sides differ, so its energy and stress are their means, and any pair of numbers is in the order of the terminations.", "The slab is bare and stoichiometric. A learned potential (PET-OMat) chose its cut and starting positions, from which r²SCAN relaxed it, with its middle held. A reconstruction may have been missed, and no other thickness was tried.", "The remaining notes are on the crystal's structure and ground state.", "r²SCAN puts the magnetic metals Cr, Fe and Co too low in energy beside many of their compounds, so one that has been made can seem unstable, most of all where that element is among its competing phases."], "values": {"mean_surface_energy_J_per_m2": 3.41, "work_function_eV": [3.54, 4.95], "mean_tensile_surface_stress_averaged_over_directions_N_per_m": 1.8, "outer_atoms_move_out_from_slab_middle_A": [{"Ti": -0.12}, {"Cr": -0.08}]}, "structure": {"origin_choice": 2, "cell": {"a": 6.823}, "sites": [["Ti", "8a", 0.125, 0.125, 0.125], ["Cr", "16d", 0.5, 0.5, 0.5]], "relaxed_in": "r²SCAN", "starting_structure": "a calculated one from the Materials Project", "slab": {"atoms": 24, "thickness_A": 15.8, "surface_cell": {"a": 4.82, "b": 4.82, "gamma": 120.0}}}, "ground_state": {"method": "r²SCAN", "program": "dft", "energy_above_hull_meV_per_atom": 82, "magnetic_order": "none"}, "notes_on_the_results": {"notes": ["Another cut of this face gives 3.41 J/m²."]}, "run_times": {"this_property": ["The learned potential PET-OMat, first guess at the structure, which DFT may not use (6 atoms): 10 s on 4 vCPUs (Intel Xeon).", "The learned potential PET-OMat, screening and relaxations of candidate slabs, 3 runs (at most 112 atoms): from 44 s (1 face) to 4.2 min (7 faces) on 16 vCPUs (AMD EPYC), summing to 5.8 min.", "r²SCAN relaxation in a fixed cell, 6 runs (cell with vacuum): from 88 s (24 atoms, 64 k-points, 7 steps) to 39 min (60 atoms, 20 k-points, 12 steps) on 16 vCPUs (AMD EPYC), summing to 74 min.", "r²SCAN single point, 9 runs: from 45 s (24 atoms, 144 k-points, cell with vacuum) to 5.2 min (60 atoms, 72 k-points, cell with vacuum) on 16 vCPUs, summing to 22 min.", "r²SCAN single point, 3 runs (6 atoms): from 30 s (2,448 k-points) to 92 s (2,688 k-points) on 4 vCPUs (AMD EPYC), summing to 2.5 min.", "Together these used 27 vCPU-hours.", "These runs were for 6 cuts of its faces together."]}}